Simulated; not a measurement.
{"material": "amorphous Al₈₀B₁₀Si₁₀ oxide", "family": "silicate glasses and oxynitrides", "design": {"base": "Al", "second": "Si", "second_percent": 10, "third": "B", "third_percent": 10, "fourth": null, "fourth_percent": 0, "nitrogen": 0}, "nominal_atomic_percent": {"Al": 31.37, "B": 3.92, "O": 60.78, "Si": 3.92}, "method": "One cell of this glass, which learned potentials quenched from the melt and DFT then relaxed. One cell's values scatter about the glass's. Springs kept the hot anions from pairing. So fast a quench leaves more disorder than a real glass has, and the composition may really crystallise or unmix. VASP then calculated the cells in r²SCAN+rVV10 at one k-point, without spin. A cell counts as relaxed if no force is over 0.15 eV/Å. A learned potential proposes how the ions follow a strain or a field, and directions in which it slides are pinned. That can leave one cell's modulus a fifth too high. The moduli are Voigt's averages, an upper bound. Neighbours are counted within 1.32 times the cation's usual distance to its three nearest anions, and their means are over the cations. The mean bond length averages each kind of bond's median. The formation energy is from the elements' crystals and molecules, whose runs had their own cutoff and k-meshes, with no correction. The electrons' responses are plain r²SCAN's. The spectrum is of independent electrons on a finer mesh, with the empty bands raised by HSE06's shift. Tauc's line is fitted where α is 30,000 to 200,000 per cm, and no gap is given where it ends well below the cells' lowest transitions. The index is at 633 nm, from ε∞ in a finite field, with that spectrum's dispersion.", "check_against_measurements": {"summary": "Against measurements on dense films and bulk glasses of oxides and oxynitrides, this method's mean error, and its root-mean-square error in a change, were: density 1% low and 5% (45 cases); Young's modulus 18% low and 21% (29 cases); index 1% high and 3% (34 cases); dielectric constant κ 3% low and 37% (76 cases); Tauc gap 13% low and 23% (31 cases, and 1 with no value). Over amorphous materials of all sorts, they were 1% high and 2% for 50 bond lengths, and 1% high and 13% for 53 coordination numbers. No formation energy or thermal conductivity was compared.", "properties": {"density": {"bar": "met", "least_change_taken_as_resolved": "12%"}, "Young's modulus": {"bar": "missed, with an error in a change of 21% (23% among films), against a bar of 11% and 64% for predicting no change", "least_change_taken_as_resolved": "26%"}, "refractive index": {"bar": "missed, with an error in a change of 4.1% among films, against a bar of 3.5% and 19% for predicting no change", "least_change_taken_as_resolved": "7%"}, "dielectric constant κ": {"bar": "missed, with an error in a change of 37% (45% among films), against a bar of 15% and 90% for predicting no change", "least_change_taken_as_resolved": "45%"}, "Tauc gap": {"bar": "missed, with an error in a change of 23%, against a bar of 9% and 39% for predicting no change", "least_change_taken_as_resolved": "26%"}, "mean bond length": {"bar": "missed, with an error in a change of 2.7% among films, against a bar of 2% and 22% for predicting no change", "least_change_taken_as_resolved": "4%"}, "mean coordination number": {"bar": "missed, with an error in a change of 13% (15% among films), against a bar of 10% and 69% for predicting no change", "least_change_taken_as_resolved": "17%"}}}, "atoms_in_the_cell": {"Al": 32, "B": 4, "O": 62, "Si": 4}, "density_g_per_cm3": 2.73, "youngs_modulus_gpa": 115.822, "mean_coordination": 4.35, "mean_bond_length_angstrom": 1.755, "formation_energy_ev_per_atom": -3.086, "bulk_modulus_gpa": 87.309, "shear_modulus_gpa": 45.282, "failures": [], "structure_from_the_learned_potential": {"cubic_cell_side_angstrom": 10.704, "positions_angstrom": {"Al": [[0.76, 5.025, 5.29], [9.549, 3.495, 4.493], [9.634, 5.009, 0.166], [8.822, 1.894, 7.577], [3.706, 5.378, 4.646], [2.969, 9.054, 0.852], [9.765, 9.352, 8.315], [0.968, 0.905, 8.277], [2.658, 5.894, 7.849], [5.74, 2.284, 8.733], [4.591, 6.993, 10.369], [2.096, 2.45, 4.682], [10.498, 8.152, 0.623], [4.885, 4.201, 1.663], [3.482, 8.855, 4.195], [4.241, 10.114, 9.109], [3.468, 1.581, 10.538], [7.852, 2.886, 1.904], [3.152, 6.512, 2.387], [2.795, 2.903, 7.687], [0.354, 8.471, 5.149], [1.921, 8.838, 9.081], [10.398, 0.74, 5.175], [4.626, 4.397, 9.776], [2.577, 10.59, 6.215], [10.564, 4.096, 8.01], [10.595, 6.286, 2.755], [7.441, 1.358, 4.578], [6.004, 0.65, 1.52], [7.077, 10.65, 7.399], [8.965, 6.923, 8.761], [5.514, 5.975, 6.487]], "B": [[0.386, 7.112, 7.168], [9.599, 8.935, 3.197], [3.428, 0.54, 2.677], [5.547, 9.849, 5.15]], "O": [[1.601, 7.333, 8.076], [1.773, 4.358, 7.627], [3.714, 8.486, 9.649], [0.824, 0.351, 6.511], [6.207, 2.542, 4.957], [10.177, 7.679, 3.798], [2.84, 1.282, 3.608], [6.734, 0.399, 3.212], [3.753, 5.803, 6.457], [8.252, 5.617, 9.681], [10.086, 9.215, 1.925], [6.99, 1.829, 0.839], [4.284, 1.11, 1.734], [6.945, 1.652, 7.716], [8.608, 3.624, 8.072], [2.814, 1.839, 6.24], [8.965, 3.952, 1.275], [7.987, 8.144, 7.898], [2.323, 4.224, 4.842], [9.921, 6.507, 1.114], [6.657, 5.315, 7.569], [8.039, 4.479, 4.689], [10.16, 6.18, 7.721], [3.808, 4.924, 2.818], [3.572, 7.11, 4.037], [0.37, 2.179, 4.413], [0.919, 6.695, 5.85], [0.046, 4.53, 9.697], [6.329, 3.811, 2.654], [5.186, 5.434, 0.458], [2.002, 9.208, 5.114], [6.067, 7.365, 9.507], [5.895, 9.702, 8.303], [4.923, 1.013, 9.59], [10.108, 9.899, 4.382], [10.552, 4.861, 3.766], [3.995, 3.237, 0.329], [1.5, 6.627, 2.325], [5.685, 7.677, 6.751], [4.237, 10.066, 5.445], [3.913, 7.584, 1.245], [3.025, 10.57, 10.627], [8.736, 0.015, 7.971], [9.691, 8.198, 9.713], [8.146, 8.799, 3.29], [2.302, 1.859, 9.062], [1.466, 8.439, 0.123], [6.391, 3.705, 9.575], [10.478, 8.433, 6.901], [10.494, 2.17, 8.126], [3.229, 9.824, 2.609], [5.507, 5.119, 4.896], [8.839, 1.455, 5.792], [8.538, 2.282, 3.441], [5.622, 8.986, 4.041], [2.914, 10.085, 7.899], [0.549, 10.067, 8.969], [4.389, 3.343, 8.255], [10.362, 3.991, 6.143], [6.652, 10.464, 5.69], [3.711, 5.815, 9.241], [6.163, 9.579, 1.425]], "Si": [[6.582, 3.978, 4.335], [6.782, 9.459, 2.912], [7.473, 4.559, 8.702], [6.368, 8.095, 8.143]]}}, "structure_relaxed_by_dft": {"cubic_cell_side_angstrom": 10.695, "positions_angstrom": {"Al": [[0.757, 5.017, 5.277], [9.543, 3.483, 4.489], [9.63, 5.014, 0.164], [8.818, 1.898, 7.574], [3.701, 5.366, 4.644], [2.958, 9.051, 0.857], [9.769, 9.356, 8.303], [0.97, 0.909, 8.261], [2.656, 5.892, 7.843], [5.741, 2.287, 8.731], [4.591, 6.993, 10.366], [2.087, 2.442, 4.681], [10.482, 8.156, 0.612], [4.882, 4.186, 1.659], [3.484, 8.842, 4.191], [4.241, 10.109, 9.108], [3.446, 1.59, 10.518], [7.845, 2.883, 1.898], [3.162, 6.496, 2.384], [2.797, 2.908, 7.676], [0.355, 8.452, 5.146], [1.929, 8.834, 9.072], [10.383, 0.732, 5.17], [4.622, 4.405, 9.768], [2.573, 10.571, 6.211], [10.559, 4.096, 8.006], [10.59, 6.272, 2.746], [7.433, 1.35, 4.574], [6.002, 0.646, 1.514], [7.083, 10.635, 7.398], [8.944, 6.931, 8.743], [5.508, 5.973, 6.476]], "B": [[0.387, 7.102, 7.166], [9.589, 8.926, 3.2], [3.424, 0.537, 2.683], [5.539, 9.839, 5.153]], "O": [[1.603, 7.326, 8.071], [1.773, 4.357, 7.627], [3.717, 8.481, 9.644], [0.818, 0.344, 6.499], [6.195, 2.533, 4.955], [10.175, 7.663, 3.791], [2.832, 1.275, 3.617], [6.728, 0.39, 3.21], [3.749, 5.792, 6.454], [8.25, 5.622, 9.676], [10.071, 9.21, 1.92], [6.991, 1.824, 0.831], [4.291, 1.108, 1.753], [6.946, 1.649, 7.715], [8.606, 3.626, 8.07], [2.806, 1.834, 6.241], [8.944, 3.964, 1.269], [7.969, 8.15, 7.88], [2.319, 4.213, 4.838], [9.916, 6.511, 1.109], [6.656, 5.322, 7.56], [8.036, 4.467, 4.692], [10.147, 6.17, 7.722], [3.811, 4.909, 2.82], [3.566, 7.094, 4.036], [0.362, 2.173, 4.414], [0.916, 6.683, 5.842], [0.059, 4.525, 9.698], [6.327, 3.798, 2.652], [5.18, 5.433, 0.465], [2.0, 9.189, 5.11], [6.07, 7.358, 9.502], [5.883, 9.701, 8.297], [4.912, 1.021, 9.58], [10.094, 9.884, 4.377], [10.54, 4.848, 3.753], [4.001, 3.232, 0.324], [1.508, 6.605, 2.326], [5.659, 7.676, 6.744], [4.227, 10.066, 5.441], [3.903, 7.578, 1.243], [3.022, 10.567, 10.623], [8.742, 0.023, 7.96], [9.678, 8.2, 9.696], [8.132, 8.777, 3.293], [2.301, 1.861, 9.044], [1.459, 8.438, 0.118], [6.388, 3.71, 9.568], [10.465, 8.425, 6.893], [10.492, 2.175, 8.114], [3.217, 9.808, 2.608], [5.504, 5.111, 4.894], [8.829, 1.453, 5.786], [8.527, 2.277, 3.435], [5.602, 8.973, 4.038], [2.916, 10.074, 7.891], [0.561, 10.062, 8.957], [4.391, 3.347, 8.245], [10.351, 3.991, 6.139], [6.647, 10.455, 5.691], [3.712, 5.821, 9.232], [6.151, 9.565, 1.415]], "Si": [[6.576, 3.972, 4.331], [6.769, 9.436, 2.906], [7.47, 4.563, 8.696], [6.352, 8.093, 8.135]]}}, "run_times": ["melt and quench on the learned potential PET-MAD-S 1.6 (with VASP's single points, to correct its pressure), 6 runs (102 atoms): 4,654 to 7,588 s each on 4 vCPUs (AMD EPYC, Intel Xeon).", "r²SCAN+rVV10 relaxation in VASP, 6 runs (102 atoms): 161 to 585 s each on 16 vCPUs (AMD EPYC, Intel Xeon).", "r²SCAN response to a field in VASP, 4 runs (102 atoms): 647 to 966 s each on 16 vCPUs (AMD EPYC, Intel Xeon).", "r²SCAN+rVV10 force constants in VASP, 4 runs (102 atoms): 409 to 710 s each on 16 vCPUs (AMD EPYC, Intel Xeon).", "r²SCAN+rVV10 elastic constants in VASP, 6 runs (102 atoms): 521 to 1,031 s each on 16 vCPUs (AMD EPYC, Intel Xeon).", "HSE06 levels in VASP, 4 runs (102 atoms): 120 to 138 s each on 16 vCPUs (AMD EPYC, Intel Xeon).", "r²SCAN optical spectrum in VASP, 4 runs (102 atoms): 317 to 474 s each on 16 vCPUs (Intel Xeon)."]}